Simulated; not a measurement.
{"formula": "GaNbO4", "space_group": "C2/m", "property": "lattice thermal conductivity", "of": {"temperature_K": 600}, "method": {"name": "the phonons' Boltzmann equation with three-phonon, four-phonon and isotope scattering, and wave-like tunnelling between branches, on forces from r²SCAN", "program": "The DFT code, phono3py 4.13 and FourPhonon 1.3, with our own scripts for the force constants", "known_error": "In our test of r²SCAN near 300 K on 7 crystals with such strongly damped phonons, it was typically a factor of 1.4 from the measured value, and mostly too low."}, "notes": ["The conductivity is a mean over directions, for the perfect lattice as it is at 0 K, whether or not that survives to this temperature.", "The force constants were fitted to the forces in 118 randomly displaced supercells, with Born charges found by perturbation theory with r²SCAN.", "The strongest bonds set the cubic forces' share, which says little of a loosely held atom.", "The carriers' medians are weighted by the heat that each mode carries, and that of the free path needn't be the product of the other two. These medians follow whichever modes still carry the heat, so more scattering can raise them.", "Branches are counted from the lowest at each wavevector.", "The phonons' mesh has 910 wavevectors, and a listed mode's share of the heat is that of all its equivalent wavevectors together. The modes nearest Γ also stand for the longer waves that the mesh misses, so their shares, and those of the lowest frequencies, depend on the mesh.", "Tunnelling between branches is in the conductivity, and is left out of the shares of the heat and of the medians.", "Wavevectors q are in the reciprocal axes of the conventional cell.", "The remaining notes are on the crystal's structure and ground state.", "In a wide-gap oxide of Ti, V, Nb, Ta, Mo or W, the gap in r²SCAN is typically 0 to 15% below the measured edge of absorption, by our tests."], "caution": "Some of these results are doubtful; see the notes after them.", "values": {"conductivity_W_per_m_K": 4.7, "conductivity_by_axis_W_per_m_K": {"a": 3.9, "b": 5.7, "c": 4.5}, "principal_conductivities_W_per_m_K": [3.9, 4.6, 5.7], "isotopically_pure_conductivity_W_per_m_K": 4.7, "conductivity_in_100_nm_grains_W_per_m_K": 3.5, "conductivity_by_axis_within_one_100_nm_grain_W_per_m_K": {"a": 2.8, "b": 4.5, "c": 3.2}, "frequency_below_which_heat_is_carried_in_100_nm_grains_cm-1": {"50%": 96, "90%": 421}, "percent_of_heat_by_the_lowest_three_branches_in_100_nm_grains": 64, "lattice_thermal_diffusivity_mm2_per_s": 1.6, "isochoric_heat_capacity_MJ_per_m3_K": 3.04, "heat_carriers": {"median_free_path_nm": 19, "median_speed_km_per_s": 3.3, "median_lifetime_ps": 4.8, "percent_of_heat_capacity_that_carries_half_the_heat": 0.6}, "frequency_below_which_heat_is_carried_cm-1": {"50%": 69, "90%": 328}, "percent_of_heat_by_frequency_cm-1": {"0 to 100": 66, "100 to 200": 18, "200 to 300": 5, "300 to 400": 4, "400 to 500": 2, "500 to 600": 1, "over 600": 5}, "percent_of_heat_by_branch": {"1": 36, "2": 22, "3": 17, "4": 3, "5": 2, "6": 1, "7 to 36": 19}, "modes_that_carry_the_most_heat": [{"branch": 1, "at": "q = (1/5, 0, 0)", "equivalent_wavevectors": 2, "frequency_cm-1": 18, "speed_km_per_s": 3.2, "lifetime_ps": 240, "percent_of_heat": 5.2}, {"branch": 1, "at": "q = (0, 1/13, 0)", "equivalent_wavevectors": 2, "frequency_cm-1": 21, "speed_km_per_s": 3.2, "lifetime_ps": 130, "percent_of_heat": 3.9}, {"branch": 2, "at": "q = (0, 0, 1/7)", "equivalent_wavevectors": 2, "frequency_cm-1": 27, "speed_km_per_s": 3.4, "lifetime_ps": 82, "percent_of_heat": 3.0}, {"branch": 1, "at": "q = (1/5, 0, −1/7)", "equivalent_wavevectors": 2, "frequency_cm-1": 28, "speed_km_per_s": 3.5, "lifetime_ps": 75, "percent_of_heat": 2.7}, {"branch": 2, "at": "q = (0, 1/13, 0)", "equivalent_wavevectors": 2, "frequency_cm-1": 24, "speed_km_per_s": 3.7, "lifetime_ps": 65, "percent_of_heat": 2.7}, {"branch": 1, "at": "q = (0, 1/13, 1/7)", "equivalent_wavevectors": 4, "frequency_cm-1": 34, "speed_km_per_s": 3.4, "lifetime_ps": 38, "percent_of_heat": 2.2}, {"branch": 1, "at": "q = (0, 0, 1/7)", "equivalent_wavevectors": 2, "frequency_cm-1": 25, "speed_km_per_s": 3.2, "lifetime_ps": 61, "percent_of_heat": 2.0}, {"branch": 3, "at": "q = (1/5, 1/13, 0)", "equivalent_wavevectors": 4, "frequency_cm-1": 64, "speed_km_per_s": 7.0, "lifetime_ps": 6.4, "percent_of_heat": 1.5}], "heat_capacity_weighted_anharmonic_linewidth_percent_of_frequency": 5.2, "cubic_forces_at_classical_thermal_displacements_percent_of_harmonic": 18, "four_phonon_percent_of_heat_carrying_phonons_scattering": 11, "tunnelling_percent_of_conductivity": 17}, "structure": {"cell": {"a": 12.491, "b": 3.795, "c": 6.622, "beta": 107.9}, "sites": [["Ga", "4i", 0.1976, 0, 0.316], ["Nb", "4i", 0.1035, 0, 0.7323], ["O", "4i", 0.0543, 0, 0.3649], ["O", "4i", 0.1379, 0, 0.0162], ["O", "4i", 0.259, 0, 0.6454], ["O", "4i", 0.3622, 0, 0.2979]], "relaxed_in": "r²SCAN", "starting_structure": "a calculated one from the Materials Project"}, "ground_state": {"method": "r²SCAN", "program": "dft", "energy_above_hull_meV_per_atom": 0, "magnetic_order": "none"}, "notes_on_the_results": {"notes": ["The direction of the lowest principal value lies 5° from a.", "The conductivity would be 11% higher without four-phonon scattering, and unchanged in the relaxation-time approximation.", "Our own correction for the longest sound waves, which phono3py's mesh samples poorly, gives 12% of the conductivity.", "The grains' walls are taken to scatter every phonon. The conductivity in grains includes 0.80 W/(m K) of tunnelling, which was calculated again with the walls' scattering added to the modes' widths. The values by axis within one grain include tunnelling.", "Tunnelling isn't calculated again for the mean values without four-phonon scattering and with one isotope of each element, but is held at 0.80 W/(m K).", "By the fitted force constants, the lowest optical mode at Γ is 112 cm⁻¹, moving the atoms mostly along b, with 81% of its kinetic energy on Nb and 11% on O; and the lowest mode of the waves that double the cell, at the zone-boundary point q = (1, 0, 0), is 65 cm⁻¹, moving the atoms mostly along b, with 42% of its kinetic energy on Nb, 36% on Ga and 22% on O. A mode can be low because its atoms are heavy, so these shares needn't show which atom is held most loosely.", "At 600 K its phonons are strongly damped. Heat then also shifts their frequencies, which is left out, and can change the value by a third or more.", "A separate calculation of its harmonic spectrum, by frozen waves, found no imaginary mode at its own wavevectors."]}, "run_times": {"this_property": ["Drawing of randomly displaced supercells: 1 s on 4 vCPUs (AMD EPYC).", "r²SCAN single point, 92 runs: from 9 s (48 atoms, 4 k-points) to 30 s (60 atoms, 4 k-points) on 4 vCPUs (AMD EPYC), summing to 29 min.", "r²SCAN single point, 30 runs (60 atoms): from 9 s to 14 s (both of those: 8 k-points) on 16 vCPUs (AMD EPYC), summing to 5.6 min.", "r²SCAN DFPT permittivity and Born charges with their ground state (12 atoms, 72 k-points, further k-points of its own for the field's response): 10 s on 16 vCPUs (AMD EPYC).", "phono3py and FourPhonon, phonon Boltzmann transport with three-phonon scattering and randomly sampled four-phonon processes, after a fit of force constants to given forces (12 atoms, 910 three-phonon q-points): 7.5 min on 16 vCPUs (Intel Xeon).", "Together these used 5.5 vCPU-hours."]}}